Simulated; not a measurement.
{"formula": "Cu2MgO4", "space_group": "I4_1/a", "property": "lattice thermal conductivity", "of": {"temperature_K": 600}, "method": {"name": "the phonons' Boltzmann equation with three-phonon, four-phonon and isotope scattering, and wave-like tunnelling between branches, on forces from r²SCAN", "program": "The DFT code, phono3py 4.13 and FourPhonon 1.3, with our own scripts for the force constants", "known_error": "In our test of r²SCAN near 300 K on 7 crystals with such strongly damped phonons, it was typically a factor of 1.4 from the measured value, and mostly too low."}, "notes": ["The crystal is taken as perfectly ordered, and any mixing of its elements on one kind of site, as in a solid solution, would usually lower the conductivity, and greatly if their masses differ widely.", "The conductivity is a mean over directions, for the perfect lattice as it is at 0 K, whether or not that survives to this temperature.", "The force constants were fitted to the forces in 100 randomly displaced supercells, with Born charges found by perturbation theory with r²SCAN.", "The strongest bonds set the cubic forces' share, which says little of a loosely held atom.", "The carriers' medians are weighted by the heat that each mode carries, and that of the free path needn't be the product of the other two. These medians follow whichever modes still carry the heat, so more scattering can raise them.", "Branches are counted from the lowest at each wavevector.", "The phonons' mesh has 490 wavevectors, and a listed mode's share of the heat is that of all its equivalent wavevectors together. The modes nearest Γ also stand for the longer waves that the mesh misses, so their shares, and those of the lowest frequencies, depend on the mesh. The four-phonon rates are sampled at random, so the lifetime and share of a mode that is scattered mostly that way can be far off.", "Tunnelling between branches is in the conductivity, and is left out of the shares of the heat and of the medians.", "The grains' walls are taken to scatter every phonon. The values by axis within one grain have the bulk crystal's tunnelling.", "Wavevectors q are in the reciprocal axes of the conventional cell.", "The remaining notes are on the crystal's structure and ground state.", "In our tests on oxides and fluorides of Cu or Ag that is beyond divalent, the gap in r²SCAN was typically 45 to 65% narrower than HSE06's, which may itself be too wide."], "caution": "Some of these results are doubtful; see the notes after them.", "structure": {"origin_choice": 2, "cell": {"a": 5.368, "c": 9.313}, "sites": [["Cu", "8c", 0, 0, 0], ["Mg", "4b", 0, 0.25, 0.625], ["O", "16f", 0.1569, 0.0468, 0.8272]], "relaxed_in": "r²SCAN", "starting_structure": "a calculated one from the Alexandria database"}, "values": {"conductivity_W_per_m_K": 3.1, "conductivity_by_axis_W_per_m_K": {"a": 3.1, "b": 3.1, "c": 3.2}, "isotopically_pure_conductivity_W_per_m_K": 3.1, "conductivity_in_100_nm_grains_W_per_m_K": 2.7, "conductivity_by_axis_within_one_100_nm_grain_W_per_m_K": {"a": 2.7, "b": 2.7, "c": 2.9}, "frequency_below_which_heat_is_carried_in_100_nm_grains_cm-1": {"50%": 91, "90%": 402}, "percent_of_heat_by_the_lowest_three_branches_in_100_nm_grains": 69, "lattice_thermal_diffusivity_mm2_per_s": 0.78, "isochoric_heat_capacity_MJ_per_m3_K": 3.97, "heat_carriers": {"median_free_path_nm": 10, "median_speed_km_per_s": 3.5, "median_lifetime_ps": 2.4, "percent_of_heat_capacity_that_carries_half_the_heat": 0.75}, "frequency_below_which_heat_is_carried_cm-1": {"50%": 78, "90%": 335}, "percent_of_heat_by_frequency_cm-1": {"0 to 100": 62, "100 to 200": 20, "200 to 300": 7, "300 to 400": 3, "400 to 500": 1, "500 to 600": 4, "over 600": 3}, "percent_of_heat_by_branch": {"1": 28, "2": 27, "3": 19, "4": 1, "5": 1, "6": 1, "7 to 42": 23}, "modes_that_carry_the_most_heat": [{"branch": 3, "at": "q = (1/7, 0, 0)", "equivalent_wavevectors": 4, "frequency_cm-1": 60, "speed_km_per_s": 6.6, "lifetime_ps": 6.8, "percent_of_heat": 6.1}, {"branch": 2, "at": "q = (1/7, 0, 0)", "equivalent_wavevectors": 4, "frequency_cm-1": 32, "speed_km_per_s": 3.6, "lifetime_ps": 16, "percent_of_heat": 4.3}, {"branch": 3, "at": "q = (1/7, 0, 1/5)", "equivalent_wavevectors": 8, "frequency_cm-1": 76, "speed_km_per_s": 6.3, "lifetime_ps": 3.0, "percent_of_heat": 4.0}, {"branch": 2, "at": "q = (1/7, 1/7, 0)", "equivalent_wavevectors": 4, "frequency_cm-1": 49, "speed_km_per_s": 4.4, "lifetime_ps": 10, "percent_of_heat": 3.3}, {"branch": 1, "at": "q = (1/7, 0, 0)", "equivalent_wavevectors": 4, "frequency_cm-1": 27, "speed_km_per_s": 3.7, "lifetime_ps": 10, "percent_of_heat": 2.9}, {"branch": 1, "at": "q = (1/7, 0, 1/5)", "equivalent_wavevectors": 8, "frequency_cm-1": 37, "speed_km_per_s": 3.4, "lifetime_ps": 7.4, "percent_of_heat": 2.8}, {"branch": 1, "at": "q = (0, 0, 1/5)", "equivalent_wavevectors": 2, "frequency_cm-1": 26, "speed_km_per_s": 3.5, "lifetime_ps": 25, "percent_of_heat": 2.4}, {"branch": 2, "at": "q = (0, 0, 1/5)", "equivalent_wavevectors": 2, "frequency_cm-1": 26, "speed_km_per_s": 3.5, "lifetime_ps": 25, "percent_of_heat": 2.4}], "heat_capacity_weighted_anharmonic_linewidth_percent_of_frequency": 5.2, "that_linewidth_without_four_phonon_scattering_percent": 3.3, "cubic_forces_at_classical_thermal_displacements_percent_of_harmonic": 20, "four_phonon_percent_of_heat_carrying_phonons_scattering": 21, "tunnelling_percent_of_conductivity": 22}, "ground_state": {"method": "r²SCAN", "program": "dft", "energy_above_hull_meV_per_atom": 12, "magnetic_order": "none"}, "notes_on_the_results": {"notes": ["The conductivity would be 26% higher without four-phonon scattering, and unchanged in the relaxation-time approximation.", "Our own correction for the longest sound waves, which phono3py's mesh samples poorly, gives 12% of the conductivity.", "Tunnelling isn't calculated again for the mean values without four-phonon scattering, with one isotope of each element and in grains, but is held at 0.67 W/(m K).", "By the fitted force constants, the lowest optical mode at Γ is 128 cm⁻¹, moving the atoms mostly along c, with 86% of its kinetic energy on Mg and 10% on Cu; and the lowest mode of the waves that double the cell, at the zone-boundary point q = (0, 0, 1), is 78 cm⁻¹, with 50% of its kinetic energy on Cu, 37% on O and 13% on Mg.", "At 600 K its phonons are strongly damped. Heat then also shifts their frequencies, which is left out, and can change the value by a third or more.", "A separate calculation of its harmonic spectrum, by frozen waves, found no imaginary mode at its own wavevectors."]}, "run_times": {"this_property": ["Drawing of randomly displaced supercells: 4 s on 4 vCPUs (AMD EPYC).", "r²SCAN single point, 100 runs: from 10 s (42 atoms, 18 k-points) to 38 s (70 atoms, 24 k-points) on 16 vCPUs, summing to 28 min.", "r²SCAN single point, 4 runs (42 atoms, 12 k-points): 20 to 28 s each on 4 vCPUs (AMD EPYC), summing to 1.7 min.", "r²SCAN DFPT permittivity and Born charges with their ground state (14 atoms, 6×6×6 k-mesh, further k-points of its own for the field's response): 14 s on 16 vCPUs (AMD EPYC).", "phono3py and FourPhonon, phonon Boltzmann transport with three-phonon scattering and randomly sampled four-phonon processes, after a fit of force constants to given forces (14 atoms, 490 three-phonon q-points): 3.5 min on 16 vCPUs (Intel Xeon).", "Together these used 8.5 vCPU-hours."]}}